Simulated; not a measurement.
{"formula": "Ag5Sb", "space_group": "P-62m", "property": "Mössbauer parameters", "of": {"nucleus": "121Sb"}, "method": {"name": "r²SCAN", "program": "dft", "known_error": "In our tests its isomer shifts missed 16 measured ones by 0.5 mm/s on average, and its quadrupole couplings missed 83 measured ones of various elements, three of them Sb's, by 10% in the median."}, "notes": ["The parameters are for atoms at rest. Velocities are for the γ ray of 37.13 keV. The coupling is eQVzz, for the ground level's tabulated quadrupole moment Q of −543 mb (Stone, IAEA, INDC(NDS)-0833, 2021).", "The isomer shift is against InSb, from the density at the nucleus by a straight line that is fitted to the measured shifts of 16 sites. In our tests that line put InSb itself at +0.47 mm/s, and not at zero. How well it ranks similar crystals hasn't been tested.", "Spin–orbit coupling is left out, which can move the gradients at and beside Sb. In our tests it moved some heavy elements' by next to nothing, and Bi's in Bi₂Se₃ by over half."], "caution": "The crystal's structure or ground state is in some doubt; see the notes after the results.", "structure": {"cell": {"a": 5.219, "c": 4.74}, "sites": [["Ag", "2c", "1/3", "2/3", 0], ["Ag", "3g", 0.3435, 0, 0.5], ["Sb", "1a", 0, 0, 0]], "relaxed_in": "r²SCAN", "starting_structure": "a calculated one from the Alexandria database"}, "values": {"sites": {"Sb": {"isomer_shift_mm_per_s": -1.46, "quadrupole_coupling_mm_per_s": 3.36, "Vzz_1e21_V_per_m2": -7.66, "asymmetry": 0, "Vzz_axis": "along c"}}}, "ground_state": {"method": "r²SCAN", "program": "dft", "energy_above_hull_meV_per_atom": 44, "magnetic_order": "none"}, "notes_on_the_results": {"notes": ["By Löwdin's projections, Sb's valence shell holds 1.82 s and 3.93 p electrons, of which the p orbital along the axis of Vzz holds 1.36 electrons, and the two across it 1.28 each on average. These counts move charge from anions to cations, so they compare only between sites with like neighbours, and to about 0.03 electron. In our tests an imbalance of under 0.2 electron followed the gradient poorly. In a few test crystals an s electron was worth about −19 mm/s of shift, and a p electron +1.", "The remaining notes are on the crystal's structure and ground state.", "Another structure of this formula, one from Alexandria in space group Cmmm, lies 6 meV per atom below the crystal."]}, "run_times": {"this_property": ["r²SCAN single point with electric field gradients, 2 runs (6 atoms): 33 s (2,016 k-points) and 51 s (4,352 k-points) on 4 vCPUs (AMD EPYC).", "r²SCAN single point (6 atoms, 1,100 k-points): 29 s on 4 vCPUs (AMD EPYC).", "Together these used 7.5 vCPU-minutes."]}}